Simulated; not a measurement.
{"material": "amorphous Si₈₂H₁₈ at 2.341 g/cm³", "family": "covalent amorphous films", "design": {"base": "Si", "second": "H", "second_percent": 18, "third": null, "third_percent": 0, "fourth": null, "fourth_percent": 0, "packing": 104}, "nominal_atomic_percent": {"H": 18.0, "Si": 82.0}, "method": "One cell of this glass, which learned potentials quenched from the melt and DFT then relaxed. One cell's values scatter about the glass's. Springs hindered gas molecules from forming while it was hot, and where there is Si they also hinder any O from bonding to C or H. The density is an input. So fast a quench leaves far more dangling bonds than a real film has, and the composition may really crystallise or unmix. VASP then calculated the cells in r²SCAN+rVV10 at one k-point, without spin. A cell counts as relaxed if no force is over 0.15 eV/Å. A learned potential proposes how the ions follow a strain or a field, and directions in which it slides are pinned. That can leave one cell's modulus a fifth too high. The moduli are Voigt's averages, an upper bound. Neighbours are counted within 0.4 Å of the sum of their covalent radii but not across four-membered rings, and their means are over the atoms other than hydrogen. The mean bond length averages each kind of bond's median, and leaves out bonds to hydrogen. The formation energy is from the elements' crystals and molecules, whose runs had their own cutoff and k-meshes, with no correction. The electrons' responses are plain r²SCAN's. The spectrum is of independent electrons on a finer mesh, with the empty bands raised by HSE06's shift. The index is at 633 nm, from ε∞ in a finite field, with that spectrum's dispersion. A defect's absorption can pull a cell's index below √ε∞.", "check_against_measurements": {"summary": "Against measurements on deposited films, at their measured densities, this method's mean error, and its root-mean-square error in a change, were: Young's modulus 15% high and 31% (9 cases, and 4 with no value); index 31% high and 76% (10 cases, and 7 with no value); dielectric constant κ 4% low and 23% (13 cases, and 1 with no value). Over amorphous materials of all sorts, they were 1% high and 2% for 50 bond lengths, and 1% high and 13% for 53 coordination numbers. The index did no better than predicting no change. No formation energy or thermal conductivity was compared.", "properties": {"Young's modulus": {"bar": "missed, with an error in a change of 31%, against a bar of 22% and 143% for predicting no change", "least_change_taken_as_resolved": "37%"}, "dielectric constant κ": {"bar": "missed, with an error in a change of 23%, against a bar of 15% and 40% for predicting no change", "least_change_taken_as_resolved": "27%"}, "mean bond length": {"bar": "missed, with an error in a change of 2.7% among films, against a bar of 2% and 22% for predicting no change", "least_change_taken_as_resolved": "4%"}, "mean coordination number": {"bar": "missed, with an error in a change of 13% (15% among films), against a bar of 10% and 69% for predicting no change", "least_change_taken_as_resolved": "17%"}}, "failed": {"refractive index": "an error in a change of 76%, against a bar of 3.5% and 18% for predicting no change"}}, "atoms_in_the_cell": {"H": 20, "Si": 91}, "density_g_per_cm3": 2.341, "youngs_modulus_gpa": 105.05, "mean_coordination": 4.022, "mean_bond_length_angstrom": 2.335, "formation_energy_ev_per_atom": 0.265, "pressure_gpa": 3.749, "bulk_modulus_gpa": 73.809, "shear_modulus_gpa": 41.594, "failures": [], "structure_from_the_learned_potential": {"cubic_cell_side_angstrom": 12.225, "positions_angstrom": {"H": [[9.118, 0.14, 4.199], [7.071, 2.797, 0.813], [1.536, 4.455, 0.018], [1.771, 5.131, 1.976], [8.887, 0.304, 1.835], [7.064, 0.927, 2.009], [11.131, 6.294, 5.178], [9.77, 0.752, 11.991], [10.577, 1.431, 2.085], [9.848, 2.035, 5.339], [0.714, 0.211, 11.556], [11.857, 6.406, 3.096], [10.666, 4.049, 4.683], [11.995, 3.392, 0.573], [11.487, 4.298, 7.041], [11.128, 3.683, 2.624], [7.933, 3.053, 2.634], [0.895, 4.358, 4.124], [9.154, 3.006, 1.107], [10.304, 2.181, 7.591]], "Si": [[1.086, 7.176, 5.728], [4.565, 1.131, 8.069], [10.759, 8.28, 0.68], [4.997, 3.36, 8.6], [7.165, 4.042, 3.427], [8.34, 6.147, 0.283], [7.53, 8.265, 6.892], [7.098, 12.084, 10.468], [9.802, 8.807, 4.24], [4.251, 4.077, 0.563], [11.223, 3.897, 9.821], [0.566, 11.037, 12.104], [11.588, 7.54, 7.409], [4.364, 11.849, 1.229], [9.018, 11.106, 1.474], [0.044, 3.033, 6.893], [4.748, 6.337, 5.659], [9.147, 5.005, 7.244], [8.932, 3.153, 10.13], [1.868, 2.255, 10.362], [4.139, 8.347, 3.077], [3.104, 7.388, 6.936], [5.897, 0.447, 2.782], [1.871, 5.078, 5.001], [2.727, 1.334, 4.195], [6.487, 12.059, 8.165], [11.818, 11.935, 5.889], [4.06, 9.525, 1.03], [1.36, 7.63, 10.462], [10.04, 5.296, 5.161], [5.606, 4.549, 6.736], [4.369, 10.072, 4.644], [2.165, 3.14, 0.307], [6.065, 9.017, 12.139], [5.244, 0.724, 11.588], [7.891, 10.362, 11.808], [11.353, 10.381, 10.176], [0.171, 6.693, 0.018], [8.394, 11.957, 5.439], [2.794, 6.382, 9.069], [4.625, 7.026, 10.275], [5.157, 9.267, 10.0], [6.384, 2.919, 5.356], [9.101, 0.947, 10.672], [11.478, 4.547, 12.024], [2.246, 9.43, 11.748], [9.608, 9.038, 10.983], [2.085, 11.963, 1.69], [6.686, 3.853, 10.113], [1.495, 1.931, 2.236], [3.53, 0.663, 10.069], [4.806, 2.185, 3.843], [2.841, 1.424, 6.503], [2.255, 3.625, 6.802], [5.99, 2.849, 12.033], [6.012, 9.764, 7.883], [6.768, 6.144, 9.865], [4.028, 6.352, 0.231], [9.784, 8.819, 6.584], [2.516, 11.272, 3.893], [0.96, 10.212, 5.259], [6.222, 6.878, 0.833], [2.797, 4.045, 9.034], [9.943, 11.136, 6.997], [9.249, 4.087, 0.096], [1.156, 0.216, 7.508], [3.651, 5.973, 3.699], [2.08, 10.388, 8.034], [3.916, 9.549, 6.854], [11.532, 2.276, 2.842], [9.129, 7.429, 2.153], [1.964, 6.554, 1.574], [4.912, 4.231, 2.753], [0.655, 7.48, 3.356], [10.552, 5.921, 8.835], [11.243, 10.421, 1.471], [8.943, 6.919, 10.351], [6.759, 7.314, 4.941], [8.014, 9.778, 3.113], [6.489, 11.081, 4.357], [8.949, 2.787, 7.802], [7.154, 6.062, 7.601], [0.405, 8.992, 8.853], [11.307, 1.83, 5.106], [8.348, 5.982, 3.829], [6.439, 8.101, 2.772], [11.859, 9.554, 3.501], [3.238, 10.604, 10.042], [10.523, 0.03, 9.095], [7.505, 1.394, 6.7], [12.216, 1.779, 8.965]]}}, "structure_relaxed_by_dft": {"cubic_cell_side_angstrom": 12.225, "positions_angstrom": {"H": [[9.172, 0.108, 4.162], [7.093, 2.799, 0.84], [1.553, 4.477, 12.167], [1.764, 5.086, 1.988], [8.855, 0.34, 1.805], [7.06, 0.935, 2.031], [11.051, 6.429, 5.239], [9.842, 0.781, 11.968], [10.556, 1.426, 2.138], [9.824, 2.086, 5.34], [0.67, 0.278, 11.547], [11.834, 6.472, 3.036], [10.818, 4.14, 4.649], [12.04, 3.404, 0.614], [11.544, 4.357, 7.024], [11.108, 3.705, 2.635], [7.932, 2.996, 2.633], [0.912, 4.319, 4.127], [9.156, 2.954, 1.127], [10.272, 2.057, 7.646]], "Si": [[1.119, 7.216, 5.678], [4.594, 1.088, 8.063], [10.768, 8.298, 0.705], [5.022, 3.326, 8.618], [7.161, 3.992, 3.42], [8.347, 6.138, 0.262], [7.554, 8.227, 6.905], [7.109, 12.073, 10.461], [9.816, 8.836, 4.226], [4.242, 4.069, 0.546], [11.143, 3.939, 9.872], [0.547, 11.089, 12.072], [11.624, 7.546, 7.363], [4.368, 11.821, 1.238], [9.023, 11.136, 1.457], [0.067, 3.067, 6.908], [4.786, 6.324, 5.679], [9.155, 4.947, 7.203], [8.894, 3.147, 10.107], [1.889, 2.254, 10.342], [4.094, 8.328, 3.12], [3.124, 7.422, 6.917], [5.881, 0.453, 2.793], [1.853, 5.097, 5.0], [2.699, 1.301, 4.192], [6.541, 12.033, 8.153], [11.79, 11.942, 5.895], [4.017, 9.488, 1.054], [1.356, 7.625, 10.453], [10.075, 5.316, 5.13], [5.599, 4.512, 6.748], [4.367, 10.084, 4.669], [2.142, 3.149, 0.295], [6.034, 9.02, 12.161], [5.257, 0.704, 11.595], [7.886, 10.346, 11.812], [11.351, 10.372, 10.182], [0.136, 6.701, 12.214], [8.43, 11.908, 5.395], [2.778, 6.384, 9.037], [4.589, 7.036, 10.267], [5.157, 9.274, 10.012], [6.367, 2.894, 5.348], [9.114, 0.951, 10.671], [11.472, 4.547, 12.068], [2.201, 9.433, 11.786], [9.605, 9.022, 10.999], [2.088, 11.964, 1.684], [6.674, 3.863, 10.16], [1.479, 1.943, 2.243], [3.541, 0.645, 10.072], [4.764, 2.186, 3.843], [2.851, 1.442, 6.511], [2.288, 3.652, 6.783], [5.998, 2.83, 12.072], [6.041, 9.737, 7.897], [6.746, 6.156, 9.859], [4.016, 6.363, 0.232], [9.796, 8.82, 6.588], [2.503, 11.237, 3.871], [0.962, 10.213, 5.283], [6.24, 6.874, 0.855], [2.833, 4.033, 9.02], [9.928, 11.122, 7.023], [9.248, 4.066, 0.144], [1.139, 0.235, 7.481], [3.68, 5.952, 3.734], [2.077, 10.408, 8.077], [3.925, 9.603, 6.89], [11.518, 2.296, 2.872], [9.13, 7.416, 2.182], [1.91, 6.509, 1.53], [4.902, 4.21, 2.744], [0.678, 7.52, 3.307], [10.544, 5.927, 8.78], [11.252, 10.461, 1.465], [8.952, 6.918, 10.307], [6.779, 7.307, 4.93], [8.019, 9.78, 3.073], [6.504, 11.072, 4.35], [8.931, 2.726, 7.782], [7.168, 6.011, 7.604], [0.405, 8.991, 8.845], [11.292, 1.854, 5.143], [8.339, 5.932, 3.817], [6.41, 8.125, 2.781], [11.88, 9.606, 3.489], [3.225, 10.593, 10.088], [10.539, 0.02, 9.092], [7.511, 1.34, 6.643], [12.166, 1.853, 9.011]]}}, "run_times": ["melt and quenches on learned NEPs in LAMMPS, and an anneal on PET-MAD-S 1.6, 6 runs (111 to 112 atoms): 2,718 to 5,247 s each on 4 vCPUs (AMD EPYC, Intel Xeon).", "r²SCAN+rVV10 relaxation in VASP, 6 runs (111 to 112 atoms): 249 to 949 s each on 16 vCPUs (AMD EPYC).", "r²SCAN response to a field in VASP, with no result, 3 runs: 35 to 54 s each on 16 vCPUs (AMD EPYC).", "r²SCAN+rVV10 elastic constants in VASP, 6 runs (111 to 112 atoms): 402 to 970 s each on 16 vCPUs (AMD EPYC, Intel Xeon).", "HSE06 levels in VASP, 4 runs (111 to 112 atoms): 66 to 146 s each on 16 vCPUs (AMD EPYC, Intel Xeon).", "r²SCAN optical spectrum in VASP, 4 runs (111 to 112 atoms): 218 to 480 s each on 16 vCPUs (AMD EPYC, Intel Xeon).", "r²SCAN response to a field in VASP (112 atoms): 1,764 s on 16 vCPUs (AMD EPYC).", "r²SCAN+rVV10 force constants in VASP (112 atoms): 464 s on 16 vCPUs (Intel Xeon)."]}